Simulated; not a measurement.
{"material": "amorphous HfSiO₄", "defect": "As in place of O", "method": "These results are calculated by density functional theory, in the hybrid HSE06 unless a key names another functional. The film is modelled by 6 periodic cells, with no surface, which were chosen from 8 for a low energy, a wide gap and few dangling bonds. First the learned potential PET-MAD-S 1.6 quenched them from the melt at about 70 K/ps, with springs to keep hot anions from pairing. r²SCAN then aged each by keeping whichever of over 100 local disturbances lowered it, and r²SCAN+rVV10 relaxed it to zero stress. Plain r²SCAN then relaxed its atoms once more. Each site is a random O atom of a cell. The film only relaxes about the defect, and isn't melted or annealed with it, so an impurity that was there during growth may be bonded otherwise. Our plane-wave PAW DFT code relaxed each charge at fixed volume and spin, first in r²SCAN (500 eV) from distorted starts and from the neighbouring charges' structures, and then in HSE06 (450 eV) from the best of those, at Γ. Spin–orbit coupling and zero-point motion are left out. Charged cells have Kumagai and Oba's correction, and vertical levels that of Gake et al., both in our own code, with the film's dielectric constants from perturbation theory in r²SCAN, at Γ in one to three of its cells.", "known_error": "In our tests, mostly on vacancies, H and main-group guests in oxides and nitrides, a site's thermodynamic level in HSE06 moved by 0.05 eV in VASP at the same structures (root mean square), by 0.2 in a cell four times as large, and by 0.2 with 60% more starts, which moved a mean of six sites by 0.1. Most hardly moved, and a few by 1 eV or more. Those starts moved HSE06's vertical levels by 0.4 eV, and formation energies in both HSE06 and r²SCAN by 0.2, apart from two sites in Si₃N₄. Where we compared them, HSE06's gaps of such cells lay from about 1.5 eV under measured ones (SiO₂ and AlN) to about 1 over (Nb₂O₅), so whether a level near an edge is in a real film's gap isn't settled.", "check_against_measurements": "In HSE06, eleven vertical levels in amorphous oxides were 0.9 eV from measured absorption, photoemission and detrapping energies (root mean square), which misses our bar of 0.6, though an absorption also has the attraction that these leave out. The error in a change was 1.2 eV, against 2.1 for predicting none. HSE06's thermodynamic levels in two silicate glasses failed against redox potentials in melts: under 80% of pairs were in order, and changes were worse than predicting none. A melt compensates each charge and these cells don't, and the errors follow the defect's charge, by about 1 eV for each unit.", "definitions": "A level is the Fermi level at which two relaxed charges are equal in energy, whatever barrier lies between them. A vertical level keeps the atoms of its first charge, and has no attraction between electron and hole. Each method's edges are its own highest filled and lowest empty levels of the same cell with nothing added. They can be tail states, and they and the film's own traps can lie on the miscoordinated atoms that a fast quench leaves. U is the level at which a charge gains an electron less that at which it loses one. It is given only at sites where every carrier is on or beside the defect, so its mean needn't be the difference of the mean levels. A carrier counts as spread if under about half of it lies in a sphere of 15 atoms' volume. So small a cell can't hold a shallow, hydrogen-like state. A state with no unpaired electron is spin-restricted. Each method has its own state of each charge, which is the lowest that it found, except that one with a spread carrier has to be 0.7 eV lower to count, and one with a carrier trapped elsewhere 0.5 eV. Charges that weren't tried can be lower, as the film itself can trap further carriers. A bond is any contact within 0.45 Å of the covalent radii's sum that no third atom bridges at over 80°. Formation energies have the Fermi level at the method's own valence edge, and exchange atoms with black As and O₂ molecules. They leave out what the glass itself gained, where undoing the defect shows a gain. An atom's spin or share is that in its Voronoi cell.", "charges_tried": ["+1", "0", "−1"], "site": "1 of 6", "place_angstrom": [8.53, -0.8, 2.84], "bonds_of_the_O_that_was_there_in_r2scan": "Si at 1.60, Si at 1.62 Å", "the_host_cells_atoms_by_number_of_bonds_in_r2scan": {"Hf": {"5": 2, "6": 12, "7": 2, "8": 2}, "O": {"2": 36, "3": 31, "4": 5}, "Si": {"4": 17, "5": 1}}, "structure_before_relaxing_made_from_the_r2scan_host": {"lattice_angstrom": [[11.572, 0.355, 0.356], [0.357, 11.033, -0.283], [0.352, -0.285, 11.253]], "positions_angstrom": {"Hf1": [3.25, 3.2, 6.67], "Hf2": [8.77, 5.44, 6.01], "Hf3": [0.59, 6.2, 6.61], "Hf4": [2.67, 8.62, 6.15], "Hf5": [2.84, 6.57, 9.41], "Hf6": [0.67, 9.71, -0.12], "Hf7": [3.5, 2.41, 3.36], "Hf8": [0.32, 1.63, 1.77], "Hf9": [6.57, 3.13, 6.55], "Hf10": [3.47, 0.75, 0.31], "Hf11": [0.49, 3.52, 4.79], "Hf12": [5.27, 6.72, 6.67], "Hf13": [10.59, 7.65, 10.1], "Hf14": [1.68, 0.74, 9.2], "Hf15": [11.48, 4.37, 10.07], "Hf16": [1.31, 0.48, 5.88], "Hf17": [6.05, 4.79, 9.26], "Hf18": [9.54, 1.51, 6.75], "O19": [0.95, 11.45, 3.17], "O20": [2.25, 2.2, 5.0], "O21": [1.36, 9.3, 1.7], "O22": [9.23, 7.22, 6.86], "O23": [10.44, 0.63, 1.52], "O24": [2.72, 4.37, 1.02], "O25": [3.57, 7.61, -0.39], "O26": [12.03, 2.6, 9.55], "O27": [6.79, 7.86, 6.3], "O28": [2.51, 6.87, 7.48], "O29": [1.27, 7.74, 10.05], "O30": [8.77, 8.81, 4.76], "O31": [7.35, 1.3, 6.93], "O32": [4.82, 6.25, 8.56], "O33": [0.79, 5.78, 1.98], "O34": [4.19, 7.6, 5.08], "O35": [7.98, 6.93, 1.69], "O36": [8.7, 7.55, 10.51], "O37": [-0.24, 2.93, 3.08], "O38": [8.14, 6.01, 4.29], "O39": [10.87, 5.4, 5.78], "O40": [4.35, 8.7, 7.47], "O41": [11.38, 2.32, 6.17], "O42": [5.96, 10.83, 7.88], "O43": [2.33, 1.64, 7.45], "O44": [4.88, 3.63, 7.69], "O45": [1.59, -0.82, 7.57], "O46": [10.54, 9.04, 8.75], "O47": [7.94, 2.31, 10.97], "O48": [0.63, 8.27, 6.69], "O49": [7.37, 4.51, 2.29], "O50": [1.61, 0.21, 11.35], "O51": [9.88, 5.38, 2.55], "O52": [4.13, 5.16, 5.46], "O53": [1.75, 9.58, 4.54], "O54": [9.13, 0.39, 5.13], "O55": [3.86, 10.68, 9.33], "O56": [8.26, 9.83, 7.06], "O57": [7.31, 3.33, 8.68], "O58": [2.26, 4.65, 9.83], "O59": [8.8, 3.46, 6.42], "O60": [4.78, 4.02, 10.45], "O61": [3.35, 6.24, 2.9], "O62": [3.01, 2.12, 10.37], "O63": [1.59, 4.37, 6.51], "O64": [11.44, 6.11, 8.83], "O65": [4.05, 9.95, 0.64], "O66": [9.31, 1.62, 8.73], "O67": [11.15, 5.99, 11.46], "O68": [11.04, 9.53, 3.81], "O69": [12.18, 10.65, 9.55], "O70": [4.76, 1.98, 5.74], "O71": [7.08, 1.96, 2.25], "O72": [11.33, 11.1, 6.94], "O73": [7.05, 5.64, 10.69], "O74": [2.15, 4.15, 3.54], "O75": [9.59, 4.01, 9.84], "O76": [5.38, 1.24, 0.36], "O77": [3.33, -0.32, 5.83], "O78": [6.33, 10.63, 5.29], "O79": [10.3, 9.41, 0.4], "O80": [6.86, 3.3, 4.59], "O81": [6.02, 8.14, 0.68], "O82": [4.99, 3.48, 2.77], "O83": [5.7, 8.91, 9.7], "O84": [4.37, 0.65, 3.6], "O85": [2.46, 1.77, 1.84], "O86": [7.9, 0.17, 0.53], "O87": [1.85, 6.72, 5.0], "O88": [11.48, 3.96, 0.87], "O89": [6.81, 5.27, 6.91], "Si90": [6.59, 3.31, 3.01], "Si91": [7.07, 10.86, 6.71], "Si92": [3.26, 3.67, 10.72], "Si93": [2.26, 5.2, 2.3], "Si94": [9.12, -0.37, 1.41], "Si95": [0.91, 9.81, 3.16], "Si96": [11.12, 5.43, 1.56], "Si97": [4.96, 9.76, 8.54], "Si98": [8.31, 8.41, 6.26], "Si99": [9.52, 10.05, 4.04], "Si100": [4.74, 8.7, -0.11], "Si101": [7.26, 7.19, 0.26], "Si102": [11.75, 9.94, 8.05], "Si103": [6.94, 1.49, 0.7], "Si104": [8.58, 2.77, 9.56], "Si105": [3.35, 6.29, 4.53], "Si106": [4.61, 0.39, 5.17], "Si107": [8.31, 5.74, 2.7], "As108": [8.53, -0.8, 2.84]}}, "gap_in_hse06_ev": 5.88, "gap_in_r2scan_ev": 4.72, "levels": [{"charges": "+1/0", "above_valence_edge_in_hse06_ev": 2.45, "below_conduction_edge_in_hse06_ev": 3.43, "above_valence_edge_in_r2scan_ev": 1.51}, {"charges": "0/−1", "above_valence_edge_in_hse06_ev": 4.6, "below_conduction_edge_in_hse06_ev": 1.28, "above_valence_edge_in_r2scan_ev": 3.73}], "vertical_levels": [{"from_charge": "+1", "to_charge": "0", "above_valence_edge_in_hse06_ev": 4.74, "below_conduction_edge_in_hse06_ev": 1.14}, {"from_charge": "0", "to_charge": "+1", "above_valence_edge_in_hse06_ev": 1.33, "below_conduction_edge_in_hse06_ev": 4.55}, {"from_charge": "0", "to_charge": "−1", "above_valence_edge_in_hse06_ev": 5.5, "below_conduction_edge_in_hse06_ev": 0.38}, {"from_charge": "−1", "to_charge": "0", "above_valence_edge_in_hse06_ev": 3.64, "below_conduction_edge_in_hse06_ev": 2.24}], "u_by_charge_in_hse06_ev": {"0": 2.15}, "states_in_hse06": [{"charge": "+1", "unpaired_electrons": 0, "carriers": "on or beside the defect", "lowest_of_the_charges_tried_at_fermi_levels": "below 2.45 eV", "formation_energy_in_r2scan_ev": 4.8, "correction_included_in_hse06_ev": 0.39, "bonds_of_the_added_As": "O at 2.15, Si at 2.36, Si at 2.38 Å", "new_bonds_between_anions": ["O71–As108 at 2.15 Å"], "other_minima": [{"uncorrected_energy_over_this_in_hse06_ev": 0.14, "unpaired_electrons": 0}, {"uncorrected_energy_over_this_in_hse06_ev": 0.65, "unpaired_electrons": 2}], "unpaired_electrons_tried_in_either_method": [0, 2], "starts": {"HSE06": 3, "r²SCAN": 13}, "largest_force_ev_per_angstrom": 0.039, "relaxed_positions_of_atoms_that_moved_over_0.15_angstrom": {"Hf18": [9.56, 1.6, 6.89], "O35": [7.73, 6.64, 1.74], "O36": [8.77, 7.5, 10.7], "O38": [8.09, 5.82, 4.28], "O47": [7.84, 2.52, 11.03], "O49": [7.7, 4.08, 2.35], "O53": [1.56, 9.62, 4.55], "O54": [9.13, 0.51, 5.28], "O66": [9.31, 1.73, 8.86], "O68": [10.84, 9.76, 3.55], "O71": [7.22, 1.55, 2.18], "O80": [6.95, 2.9, 4.6], "O82": [5.19, 3.24, 2.68], "O86": [8.09, 0.34, 0.03], "Si90": [6.74, 2.99, 3.03], "Si94": [9.14, -0.26, 1.12], "Si99": [9.42, 10.21, 4.16], "Si103": [6.98, 1.46, 0.46], "Si104": [8.57, 2.91, 9.62], "Si107": [8.32, 5.52, 2.71], "As108": [7.43, -0.52, 2.73]}}, {"charge": "0", "unpaired_electrons": 1, "carriers": "on or beside the defect", "lowest_of_the_charges_tried_at_fermi_levels": "above 2.45 eV and below 4.60 eV", "formation_energy_in_r2scan_ev": 6.32, "bonds_of_the_added_As": "Si at 2.29, Si at 2.31 Å", "atoms_with_most_spin": [{"atom": "As108", "spin": 0.77}], "unpaired_electrons_tried_in_either_method": [1], "starts": {"HSE06": 1, "r²SCAN": 12}, "largest_force_ev_per_angstrom": 0.037, "relaxed_positions_of_atoms_that_moved_over_0.15_angstrom": {"O22": [9.09, 7.06, 7.23], "O30": [9.22, 8.66, 5.25], "O47": [7.85, 2.48, 10.94], "O54": [9.17, 0.31, 5.27], "O56": [8.15, 9.8, 7.26], "O68": [10.99, 9.56, 3.65], "O86": [8.01, 0.35, 0.28], "Si98": [8.35, 8.34, 6.56], "Si99": [9.53, 9.91, 4.25], "As108": [7.57, -1.14, 2.89]}}, {"charge": "−1", "unpaired_electrons": 0, "lowest_of_the_charges_tried_at_fermi_levels": "above 4.60 eV", "formation_energy_in_r2scan_ev": 10.05, "correction_included_in_hse06_ev": 0.04, "bonds_of_the_added_As": "Si at 2.21, Si at 2.22 Å", "unpaired_electrons_tried_in_either_method": [0], "starts": {"HSE06": 1, "r²SCAN": 6}, "largest_force_ev_per_angstrom": 0.023, "relaxed_positions_of_atoms_that_moved_over_0.15_angstrom": {"O22": [9.11, 7.05, 7.22], "O30": [9.26, 8.68, 5.25], "O47": [7.82, 2.47, 10.9], "O54": [9.24, 0.27, 5.3], "O56": [8.15, 9.8, 7.27], "O68": [11.0, 9.57, 3.64], "O86": [8.07, 0.37, 0.3], "Si98": [8.39, 8.35, 6.55], "Si99": [9.5, 9.91, 4.18], "As108": [7.56, -1.1, 2.91]}}]}